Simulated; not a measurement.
{"formula": "Mg2ZnIn", "space_group": "P4/mmm", "property": "surface energy and work function", "of": {"face": "(1 0 2)", "termination": "Mg, with ZnIn at 0.16 Å beneath it as cut"}, "method": {"name": "r²SCAN on a slab", "program": "dft", "known_error": "In our r²SCAN tests, work functions were 0.2 eV too low on average and up to 0.7 (37 faces of 16 crystals), and five elements' mean surface energies within 21% of measurement; compounds' are untested."}, "notes": ["The surface stress is rough: in our test on one face of a metal, it went from 0.8 to 1.9 N/m with the mesh and the thickness.", "The slab is bare and stoichiometric. A learned potential (PET-OMat) chose its cut and starting positions, from which r²SCAN relaxed it. A reconstruction may have been missed, and no other thickness was tried."], "structure": {"cell": {"a": 3.167, "c": 8.028}, "sites": [["Mg", "2g", 0, 0, 0.2175], ["Zn", "1c", 0.5, 0.5, 0], ["In", "1d", 0.5, 0.5, 0.5]], "relaxed_in": "r²SCAN", "starting_structure": "a calculated one from the Alexandria database", "slab": {"atoms": 24, "thickness_A": 14.9, "surface_cell": {"a": 3.17, "b": 10.23, "gamma": 90.0}}}, "values": {"surface_energy_J_per_m2": 0.57, "work_function_eV": 3.82, "tensile_surface_stress_averaged_over_directions_N_per_m": 1.5, "outer_atoms_move_out_from_slab_middle_A": {"Mg": 0.01}}, "ground_state": {"method": "r²SCAN", "program": "dft", "energy_above_hull_meV_per_atom": 55, "magnetic_order": "none"}, "notes_on_the_results": {"notes": ["The cut breaks 12.4 Mg–In (3.19 Å), 12.4 Mg–Zn (2.84 Å), 6.2 Mg–Mg (3.17 Å), 3.1 In–In (3.17 Å) and 3.1 Zn–Zn (3.17 Å) bonds per nm², for the two new faces together."]}, "run_times": {"this_property": ["The learned potential PET-OMat, first guess at the structure, which DFT may not use (4 atoms): 11 s on 4 vCPUs (AMD EPYC).", "The learned potential PET-OMat, screening and relaxations of candidate slabs, 3 runs (at most 112 atoms): from 32 s (1 face) to 2.8 min (14 faces) on 16 vCPUs (AMD EPYC), summing to 4.2 min.", "r²SCAN relaxation in a fixed cell, 5 runs (cell with vacuum): from 11 s (16 atoms, 72 k-points, 4 steps) to 95 s (40 atoms, 36 k-points, 7 steps) on 16 vCPUs, summing to 4.0 min.", "r²SCAN relaxation in a fixed cell (8 atoms, 144 k-points, cell with vacuum, 4 steps): 36 s on 4 vCPUs (Intel Xeon).", "r²SCAN single point, 6 runs: from 11 s (8 atoms, 1,458 k-points) to 2.2 min (40 atoms, 72 k-points, cell with vacuum) on 16 vCPUs, summing to 4.7 min.", "r²SCAN single point, 5 runs: from 24 s (4 atoms, 2,916 k-points) to 64 s (8 atoms, 1,512 k-points) on 4 vCPUs (Intel Xeon), summing to 3.7 min.", "Together these used 3.8 vCPU-hours.", "These runs were for 6 cuts of its faces together."]}}